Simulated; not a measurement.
{"formula": "La3Ag2", "space_group": "P4/mmm", "property": "Bader charges", "method": {"name": "r²SCAN, with Bader's analysis of the density", "program": "our DFT code", "known_error": "In our tests on over 100 crystals, our DFT code's and VASP's mean charges of an element differed by 0.01 e in the median, and by about 0.3 e at most, in perchlorates, where our DFT code's match a calculation with all the electrons."}, "notes": ["Sites are numbered by element in the order of the structure's list, and are given only where an element's atoms differ by 0.05 e or more.", "A Bader charge is not an oxidation state: in a salt it's usually smaller, and in an alloy it also counts how the atoms share the space.", "Our own script averages the atoms' charges, and gives any maximum of the density on a bond between two like atoms of a non-metal or metalloid to those atoms.", "The remaining notes are on the crystal's structure and ground state.", "r²SCAN can give a metal moments that are too large, or that the real one lacks, and can choose the wrong order."], "caution": "Some of these results are doubtful; see the notes after them.", "values": {"mean_charges_e": null}, "structure": {"cell": {"a": 3.832, "c": 20.391}, "sites": [["La", "1a", 0, 0, 0], ["La", "1d", 0.5, 0.5, 0.5], ["La", "2g", 0, 0, 0.1856], ["La", "2g", 0, 0, 0.3708], ["Ag", "2h", 0.5, 0.5, 0.0931], ["Ag", "2h", 0.5, 0.5, 0.279]], "relaxed_in": "r²SCAN", "starting_structure": "a calculated one from the Alexandria database"}, "ground_state": {"method": "r²SCAN", "program": "our DFT code", "energy_above_hull_meV_per_atom": 4, "magnetic_order": "antiferromagnetic"}, "notes_on_the_results": {"notes": ["A run for this analysis departs from the ground state's: a moment differs by 0.29 μB. So one of the two isn't converged, or they are in different states. For that reason its figures, which follow, don't count as the crystal's values.", "Bader charges, in e, as each element's mean: La +0.89 and Ag −1.33.", "Where an element's atoms differ, their charges by site are: La1 +1.32, La2 −0.04, La3 +1.33 and La4 +0.70.", "The atoms' regions have mean volumes, in Å³, of: La 29.3 and Ag 30.9."]}, "run_times": {"this_property": ["Our DFT code, r²SCAN single point with Bader charges, 2 runs (40 atoms, 91 k-points, spin-polarised): 17 to 23 min each on 16 vCPUs (AMD EPYC)."]}}